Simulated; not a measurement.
{"material": "amorphous SiO₂/largely crystalline HfO₂ with an oxide layer of 75% La and 25% B", "family": "dipole layers between amorphous silica and largely crystalline hafnia", "design": {"dopant": "B", "codopant": "La", "share": 75}, "added_cations_1e14_per_cm2": {"B": 1.81, "La": 5.44}, "method": "Learned potentials made this structure. NEP89 quenched the two films, and PET-MAD relaxed them, and then, with every mass set to 25 u, melted the middle of the stack at 5000 K, held it at 3200 K for 4.5 ps, cooled it to 1400 K in 9 ps and then to 100 K, and relaxed it. r²SCAN at 500 eV (PAW, Γ point, dipole correction) then relaxed it for up to 12 steps, towards 0.12 eV/Å. Atoms tagged 0 stayed where the potentials put them, and those tagged 2 moved as one body. The undoped stacks' and crystalline oxides' values were calculated beforehand in the DFT code, with the same PAW files. A threshold shift is the vacuum step of a blank, which is the same stack with a layer of HfO₂, less this stack's.", "check_against_measurements": "This method missed its check: for six elements, differences between mean shifts were 0.32 V off, where 0.25 was allowed and predicting no change gives 0.44. That supports a large change's direction, and not its size. The other quantities are unchecked.", "limits": "There is no silicon channel, gate metal or fixed charge, and the layer was put at the interface by hand. The potentials have no explicit long-range electrostatics. PET-MAD's energies favour large dipoles more than r²SCAN's do, so it probably exaggerates differences between layers. The slab's free faces can set its gap. The melt's height is fixed by an assumed volume for each oxide, which the added thickness mostly repeats.", "note": "This is one small glass. Its step scatters from glass to glass by 0.6 to 1.2 V, depending on the layer, so only the mean of many is a prediction. A state's shares are as the DFT code divides it among the atoms, and another division would give other shares.", "zero_of_the_shifts": "The blank only adds HfO₂ to HfO₂, which should shift nothing, yet its vacuum step lies 0.26 ± 0.05 V from that of the stack with no layer, for an unknown cause. So the zero of these shifts is unsure by about that much, and those from the blank were mostly more negative than the measured ones.", "threshold_shift_of_all_cells_V": {"mean": -0.609, "standard_error": 0.068, "cells": 127, "mean_from_the_stack_with_no_layer": -0.345}, "r2SCAN": {"vacuum_step_hafnia_less_silica_eV": -0.651, "slab_gap_eV": 4.028, "highest_filled_state_shares": {"Si": 0.0, "O": 0.94, "Hf": 0.04, "La": 0.01, "B": 0.0}, "lowest_empty_state_shares": {"Si": 0.0, "O": 0.39, "Hf": 0.61, "La": 0.0, "B": 0.0}, "threshold_shift_V": -1.215, "largest_force_left_eV_per_angstrom": 0.216, "dopants": {"B": {"effective_coordination_number": 2.94, "oxygen_bond_angstrom": 1.384, "share_of_its_oxygens_on_Si": 0.17, "share_of_its_oxygens_on_Hf": 0.83}, "La": {"effective_coordination_number": 5.7, "oxygen_bond_angstrom": 2.429, "share_of_its_oxygens_on_Si": 0.69, "share_of_its_oxygens_on_Hf": 0.59}}, "Si_O_Si_bridges": 35, "oxygens_on_one_Si": 25, "O_O_bonds": 0}, "structure_from_the_learned_potentials": {"cell_angstrom": [10.5, 10.5, 29.0], "elements": "Si O O O O Si O Si O O O O O O O O Si O O O O Si Si O Si Si Si Si O O O O O O O O O Si O O O Si Si O O O Si O Si Si Si Si O O Si O O O O O O O Si Si O O Si Si O Si O O O O O O O Hf O O O O O O Hf Hf Hf Hf Hf Hf Hf O O Hf Hf Hf Hf Hf Hf Hf Hf Hf Hf O O O O O Hf O O O Hf O O Hf O O O O O O O O O O O O O Hf O O Hf O O O O O Hf O O O O O La O O O O O O La La O O O O B La B La La O O", "tags": "00000110011001011111111110001000100000011011111001110100100101001111111022111212111212111222212111111221221221112122111222122212221122221112211211111111111111111111", "positions_angstrom": [[9.438, 1.567, 7.393], [3.667, 6.087, 7.553], [10.252, 8.343, 5.773], [7.912, 2.169, 7.546], [0.241, 3.894, 8.674], [7.026, 4.291, 16.387], [2.118, 8.83, 16.632], [0.986, 3.529, 7.301], [6.335, 0.138, 7.308], [6.167, 5.788, 11.942], [5.027, 0.326, 11.371], [3.45, 8.221, 9.076], [4.907, 9.695, 5.416], [1.554, 2.143, 10.69], [9.073, 8.654, 8.272], [1.331, 1.972, 13.384], [0.913, 1.358, 14.836], [7.619, 0.953, 10.984], [1.507, 5.837, 10.11], [9.583, 8.879, 15.86], [5.779, 9.261, 13.429], [7.646, 6.426, 11.7], [8.826, 1.113, 12.08], [7.224, 5.363, 15.203], [0.23, 5.366, 9.366], [6.342, 1.71, 7.663], [2.511, 9.424, 8.486], [1.383, 8.343, 5.976], [3.481, 8.746, 12.146], [2.467, 2.821, 7.423], [5.47, 8.047, 7.356], [5.261, 2.635, 6.847], [8.984, 2.725, 12.396], [9.355, 0.16, 6.612], [1.267, 4.969, 6.627], [10.402, 2.577, 6.537], [9.43, 6.233, 9.013], [3.481, 10.419, 5.828], [10.253, 1.352, 8.787], [1.723, 10.274, 9.616], [5.254, 6.323, 9.449], [2.72, 5.62, 6.306], [3.331, 7.802, 16.922], [0.615, 4.168, 12.092], [5.863, 1.898, 9.256], [7.965, 7.165, 13.086], [1.697, 2.935, 12.123], [7.583, 8.795, 6.027], [6.082, 9.27, 6.492], [6.09, 1.448, 10.853], [4.511, 9.872, 12.633], [9.19, 7.766, 9.639], [2.229, 6.995, 5.542], [10.15, 0.534, 11.289], [9.071, 9.065, 6.683], [2.196, 9.582, 5.257], [4.309, 4.684, 14.814], [1.453, 8.596, 7.582], [3.56, 4.339, 5.64], [7.798, 7.468, 10.452], [3.37, 10.364, 7.468], [10.373, 8.155, 10.611], [4.518, 7.212, 8.365], [3.714, 2.834, 6.326], [8.531, 0.374, 13.443], [0.786, 10.224, 14.681], [2.917, 5.461, 15.13], [9.558, 4.214, 12.576], [3.73, 0.345, 13.751], [0.65, 0.926, 10.083], [5.82, 2.775, 11.753], [3.457, 1.497, 5.397], [0.337, 9.898, 21.716], [3.842, 2.124, 21.924], [0.398, 3.44, 17.873], [5.601, 0.412, 19.252], [2.812, 6.552, 13.953], [7.34, 0.651, 23.305], [8.837, 5.741, 19.382], [7.336, 9.897, 21.718], [10.16, 2.172, 15.433], [5.471, 3.643, 20.17], [2.0, 3.579, 19.903], [5.588, 7.058, 23.736], [7.201, 4.392, 19.532], [3.84, 0.65, 23.304], [5.435, 1.779, 17.677], [7.426, 10.012, 19.424], [9.052, 1.974, 18.223], [2.088, 8.489, 22.201], [9.089, 3.242, 22.22], [9.087, 4.616, 23.69], [2.09, 1.801, 23.74], [9.514, 7.179, 18.325], [5.589, 8.488, 22.2], [0.46, 10.189, 19.711], [8.83, 6.981, 14.895], [10.303, 4.172, 15.92], [3.373, 10.28, 15.755], [2.112, 2.044, 18.25], [3.762, 9.744, 19.52], [7.338, 5.908, 23.315], [3.838, 5.908, 23.314], [5.682, 8.597, 20.102], [9.088, 7.057, 23.736], [5.587, 9.862, 23.668], [6.024, 6.26, 19.778], [2.086, 4.616, 23.689], [5.59, 3.24, 22.221], [6.336, 4.916, 17.717], [8.511, 3.694, 16.879], [2.236, 0.832, 19.847], [0.338, 5.907, 23.314], [1.673, 4.471, 15.376], [3.836, 4.648, 21.735], [0.339, 0.651, 23.304], [3.879, 3.027, 17.902], [3.882, 7.944, 18.436], [7.354, 8.0, 18.636], [0.337, 4.649, 21.734], [5.588, 4.616, 23.689], [7.339, 4.65, 21.734], [1.992, 8.819, 20.084], [0.339, 2.126, 21.925], [9.091, 9.861, 23.669], [2.087, 7.057, 23.734], [9.043, 0.697, 19.871], [3.839, 7.372, 21.919], [0.338, 7.371, 21.917], [9.089, 8.487, 22.201], [9.124, 3.337, 19.971], [7.848, 0.346, 17.589], [2.09, 3.24, 22.22], [9.09, 1.8, 23.742], [7.338, 7.371, 21.918], [7.34, 2.126, 21.926], [0.111, 7.982, 14.022], [7.111, 2.525, 18.621], [0.244, 4.62, 19.609], [5.591, 1.801, 23.743], [2.09, 9.863, 23.669], [2.184, 1.535, 15.879], [9.516, 8.687, 19.728], [3.834, 9.896, 21.716], [3.962, 5.123, 19.242], [0.358, 0.854, 18.049], [8.797, 5.224, 11.537], [9.726, 6.121, 16.538], [5.205, 0.707, 15.929], [0.759, 6.357, 18.853], [6.215, 2.936, 15.97], [1.573, 7.553, 12.089], [4.708, 4.561, 10.66], [3.184, 3.525, 12.241], [3.154, 6.202, 16.633], [3.523, 0.399, 17.782], [4.412, 8.448, 15.85], [0.043, 9.048, 14.894], [4.754, 2.616, 14.031], [6.336, 7.516, 19.443], [7.377, 10.144, 15.231], [5.529, 6.976, 14.161], [7.227, 7.925, 15.51], [9.588, 4.87, 14.073]]}, "structure_after_r2SCAN": {"cell_angstrom": [10.5, 10.5, 29.0], "elements": "Si O O O O Si O Si O O O O O O O O Si O O O O Si Si O Si Si Si Si O O O O O O O O O Si O O O Si Si O O O Si O Si Si Si Si O O Si O O O O O O O Si Si O O Si Si O Si O O O O O O O Hf O O O O O O Hf Hf Hf Hf Hf Hf Hf O O Hf Hf Hf Hf Hf Hf Hf Hf Hf Hf O O O O O Hf O O O Hf O O Hf O O O O O O O O O O O O O Hf O O Hf O O O O O Hf O O O O O La O O O O O O La La O O O O B La B La La O O", "tags": "00000110011001011111111110001000100000011011111001110100100101001111111022111212111212111222212111111221221221112122111222122212221122221112211211111111111111111111", "positions_angstrom": [[9.438, 1.567, 7.393], [3.667, 6.087, 7.553], [10.252, 8.343, 5.773], [7.912, 2.169, 7.546], [0.241, 3.894, 8.674], [6.911, 4.641, 15.922], [1.916, 9.141, 16.408], [0.986, 3.529, 7.301], [6.335, 0.138, 7.308], [5.734, 5.962, 11.798], [4.764, 0.398, 11.011], [3.45, 8.221, 9.076], [4.907, 9.695, 5.416], [1.544, 2.138, 10.558], [9.073, 8.654, 8.272], [0.844, 2.396, 13.102], [0.664, 1.696, 14.588], [7.407, 0.935, 10.991], [1.533, 5.971, 10.014], [9.579, 9.116, 15.873], [5.68, 9.724, 13.202], [7.218, 6.501, 11.402], [8.693, 1.139, 11.977], [7.145, 5.674, 14.72], [0.189, 5.289, 9.545], [6.342, 1.71, 7.663], [2.511, 9.424, 8.486], [1.383, 8.343, 5.976], [3.547, 8.766, 12.047], [2.467, 2.821, 7.423], [5.47, 8.047, 7.356], [5.261, 2.635, 6.847], [8.707, 2.77, 12.217], [9.355, 0.16, 6.612], [1.267, 4.969, 6.627], [10.402, 2.577, 6.537], [9.43, 6.233, 9.013], [3.481, 10.419, 5.828], [10.253, 1.352, 8.787], [1.682, 10.203, 9.66], [5.3, 6.271, 9.349], [2.72, 5.62, 6.306], [3.165, 8.145, 16.618], [0.085, 4.247, 11.26], [5.825, 2.006, 9.198], [7.686, 7.352, 12.68], [1.362, 3.181, 11.786], [7.583, 8.795, 6.027], [6.082, 9.27, 6.492], [5.912, 1.512, 10.768], [4.342, 10.107, 12.392], [9.032, 7.722, 9.589], [2.229, 6.995, 5.542], [10.051, 0.596, 11.222], [9.071, 9.065, 6.683], [2.196, 9.582, 5.257], [4.207, 5.125, 14.539], [1.453, 8.596, 7.582], [3.56, 4.339, 5.64], [7.514, 7.478, 10.135], [3.37, 10.364, 7.468], [10.064, 8.162, 10.697], [4.518, 7.212, 8.365], [3.714, 2.834, 6.326], [8.573, 0.448, 13.383], [0.654, 10.549, 14.565], [2.774, 5.788, 14.887], [9.152, 4.29, 12.179], [3.426, 0.572, 13.383], [0.614, 0.897, 10.054], [5.5, 2.799, 11.68], [3.457, 1.497, 5.397], [0.298, 10.379, 21.211], [3.803, 2.605, 21.419], [0.313, 3.913, 17.437], [5.53, 0.848, 18.769], [2.525, 6.894, 13.769], [7.302, 1.133, 22.8], [8.795, 6.215, 18.685], [7.297, 10.378, 21.213], [9.934, 2.46, 15.29], [5.446, 4.093, 19.664], [1.939, 4.097, 19.415], [5.549, 7.539, 23.231], [7.194, 4.871, 19.009], [3.801, 1.131, 22.798], [5.361, 2.249, 17.288], [7.404, 10.465, 18.964], [9.01, 2.415, 17.691], [2.05, 8.97, 21.695], [9.05, 3.723, 21.715], [9.048, 5.097, 23.184], [2.051, 2.283, 23.235], [9.54, 7.748, 17.692], [5.55, 8.969, 21.695], [0.41, 10.641, 19.214], [8.614, 7.271, 14.447], [10.194, 4.553, 15.488], [3.076, 10.616, 15.444], [2.013, 2.545, 17.899], [3.717, 10.166, 19.07], [7.299, 6.389, 22.81], [3.799, 6.39, 22.809], [5.663, 9.054, 19.604], [9.049, 7.538, 23.23], [5.548, 10.344, 23.162], [6.045, 6.728, 19.239], [2.048, 5.097, 23.184], [5.551, 3.721, 21.716], [6.156, 5.264, 17.213], [8.398, 4.137, 16.469], [2.123, 1.338, 19.482], [0.299, 6.389, 22.808], [1.618, 4.696, 15.047], [3.798, 5.129, 21.23], [0.301, 1.133, 22.798], [3.78, 3.449, 17.401], [3.835, 8.3, 18.072], [7.294, 8.511, 18.081], [0.299, 5.131, 21.229], [5.549, 5.098, 23.184], [7.3, 5.131, 21.229], [1.94, 9.281, 19.595], [0.3, 2.608, 21.42], [9.053, 10.342, 23.163], [2.048, 7.539, 23.229], [9.015, 1.168, 19.371], [3.8, 7.853, 21.414], [0.299, 7.852, 21.412], [9.05, 8.968, 21.696], [9.071, 3.843, 19.497], [7.779, 0.801, 17.13], [2.052, 3.722, 21.715], [9.051, 2.281, 23.237], [7.299, 7.852, 21.412], [7.302, 2.607, 21.421], [-0.133, 8.39, 13.801], [7.071, 2.949, 18.17], [0.148, 5.167, 19.099], [5.553, 2.282, 23.238], [2.051, 10.344, 23.164], [2.078, 1.981, 15.391], [9.424, 9.144, 19.249], [3.795, 10.378, 21.21], [3.947, 5.586, 18.768], [0.344, 1.318, 17.578], [8.171, 5.163, 11.263], [9.67, 6.434, 15.995], [4.927, 1.118, 15.552], [0.719, 6.893, 18.325], [6.151, 3.254, 15.503], [1.466, 7.811, 11.889], [4.42, 4.584, 10.429], [2.736, 3.948, 12.048], [2.982, 6.536, 16.374], [3.32, 0.786, 17.402], [4.18, 8.811, 15.496], [-0.114, 9.351, 14.778], [4.33, 2.93, 13.91], [6.32, 7.992, 18.909], [7.08, 10.481, 14.987], [5.285, 7.365, 13.79], [7.111, 8.241, 15.141], [9.543, 5.036, 13.559]]}, "run_times": ["melt and quench of 2 cells with the learned potential PET-MAD, 64 runs (164 atoms): 2,073 to 5,187 s each on 4 vCPUs (AMD EPYC, Intel Xeon).", "r²SCAN relaxation, 127 runs (164 atoms): 141 to 1,256 s each on 16 vCPUs (AMD EPYC, Intel Xeon).", "HSE06 single point, 4 runs (164 atoms): 614 to 1,033 s each on 16 vCPUs (Intel Xeon)."]}